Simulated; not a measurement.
{"molecule": "SbMe2(tBu)", "what": "How (tert-butyl)dimethylantimony ionises, takes up an electron and breaks into ions, in the gas", "formula": "C6H15Sb", "ligands": {"Me": "methyl", "tBu": "tert-butyl"}, "about": "Each species is calculated as one molecule in vacuum, in its lowest form found. Molecules are chosen to fill series, and some have never been made.", "series": ["The ions of MMe2(tBu), in the gas", "The ions of Sb(tBu)X2, in the gas", "The ions of SbMe2X, in the gas", "Ions by the loss of Me from MMe2(tBu), in the gas", "Ions by the loss of X from Sb(tBu)X2, in the gas", "Ions by the loss of Me from SbMe2X, in the gas", "Ions by the loss of tBu from MMe2(tBu), in the gas", "Ions by the loss of tBu from Sb(tBu)X2, in the gas", "Ions by the loss of X from SbMe2X, in the gas"], "method": {"program": "PySCF 2.15.1, with density fitting. Our own code converges most of its orbitals, by direct minimisation, moves the atoms, and does some of its sums in a faster order.", "structures": "Relaxed in ωB97X-D3(BJ) and def2-TZVP (def2-SVP on C and H past 12 atoms), with core potentials beyond Kr, and with diffuse s and p functions for an anion. Differences of its forces gave the harmonic vibrations. Hirshfeld's charges and spins rest on spherical, spin-restricted Hartree–Fock atoms in their ground configurations, with fractional fillings.", "search": "A neutral's shapes, conformers and spins were searched with the learned potential OrbMol-v2, and then with DFT. Each ion was relaxed in its likely spins, first in def2-SVP, from the neutral's structure, from forms that the potential proposed and, with up to 8 atoms, from stretched and bent ones. It's the lowest form that any start reached, even if its bonds changed. Other isomers weren't searched for, and may lie lower.", "energies": "Differences of single points on those structures, with all electrons and scalar relativity (X2C), in x2c-TZVPPall with diffuse s, p and d functions (on H, x2c-TZVPall with a diffuse s). Each electronic state is the lowest found in ωB97X-D3(BJ), and the other methods start from it. Open shells are unrestricted, and so is a singlet where that was found to lower it. The main method is ωB97M-V, whose VV10 term is added after convergence, and B2GP-PLYP is a double hybrid. Each species has the spin that is lowest in ωB97M-V, unless all three other functionals put another lower. PBE0, and r²SCAN more so, tend to spread a hole or an extra electron too widely, which makes such ions too stable. An anion counts only if it holds its electron, in ωB97M-V and at its own structure, since the energy of one that doesn't depends on the basis.", "CCSD(T)": "On BHandHLYP's determinant of the same state, in x2c-QZVPPall with diffuse s to f functions (on H, x2c-TZVPPall with diffuse s and p). The empty orbitals are cut to the natural ones with fillings over about 10⁻⁴, and MP2 adds the rest. The valence is correlated, with the outer core of groups 1 to 12 and the filled d shell of groups 13 and 14. It isn't extrapolated to a complete basis.", "shared_terms": "Every method's value includes the same spin–orbit shift, from two-component X2C with Boettger's screening, in a split-valence basis, with 30% exact and 70% non-collinear Slater exchange, whose spin part is scaled where a transition metal's spin would otherwise change. In tests that scaling itself lowered a state by up to 0.14 eV (2% of an ionisation energy), and which states had it isn't recorded. The shift can also miss much of a degenerate level's lowering, which matters most in small radicals of heavy metals. Adiabatic values and thresholds are for 0 K, with the same unscaled zero-point energies. Vertical ones have none. An affinity is positive where the anion lies below the neutral.", "neutrals_whose_search_was_refined_in_PBE0-D3(BJ)_in_dft": ["SbMe2(tBu)", "CH3", "SbMe2", "tBu"]}, "checks_against_measurements": ["On 58 measured vertical ionisation energies of main-group molecules (all closed-shell, and mostly halides, hydrides and organics), ωB97M-V is off by a mean of 0.14 eV (1.3%), which passes the limit of 3% that was set beforehand, as do its trends. It had no case like this one, so this counts as unchecked.", "On 34 measured adiabatic ionisation energies of main-group molecules (mostly small hydrides, halides and alkyls, and none of Ga, In, Sn or Zn), ωB97M-V is off by a mean of 0.16 eV (1.6%), which passes the limit of 3% that was set beforehand, as do its trends. It had no case like this one, so this counts as unchecked.", "On 16 measured thresholds of dissociative ionisation (of halomethanes, three hydrides and three carbonyls), ωB97M-V is off by a mean of 0.25 eV (2.1%), which passes the limit of 3% that was set beforehand, as do its trends. It had no case like this one, so this counts as unchecked.", "Vertical affinities and the other thresholds have no check of their own."], "check_of_the_search": "120 of these molecules, of up to 25 atoms, were drawn at random and calculated again from other starts, with twice the search. Of 63 main-group ones, 59 kept their ionisation energies and adiabatic affinity within 0.05 eV (about 0.5% of an ionisation energy), and in 1 a value changed by over 0.2 eV or only one search found the ion. Of 57 with a transition metal, 54 kept their ionisation energies and adiabatic affinity within 0.05 eV (about 0.5% of an ionisation energy), and in none a value changed by over 0.2 eV or only one search found the ion.", "check_in_a_second_code": "Psi4 1.11 repeated ωB97M-V's single points for 56 small molecules drawn at random, from its own first guess and with no search for the electronic state. Of 99 adiabatic ionisation energies and affinities, 88 agree within 0.02 eV (about 0.2% of an ionisation energy, or 1% of an affinity), and 9 differ by over 0.1 eV. In 8 of those Psi4's total energies are the higher, as they would be if it stopped in a higher state. The median difference is 0.3 meV. ", "ionisation": {"vertical_ionisation_energy": {"eV": {"ωB97M-V": 8.02, "PBE0-D3(BJ)": 7.9, "r²SCAN-D4": 7.86, "B2GP-PLYP-D3(BJ)": 7.99, "CCSD(T)": 8.07}, "agreement": "They agree on its sign, and span 0.21 eV (3% of ωB97M-V's).", "of_which_eV": {"spin–orbit": -0.01}}, "adiabatic_ionisation_energy": {"eV": {"ωB97M-V": 7.55, "PBE0-D3(BJ)": 7.43, "r²SCAN-D4": 7.43, "B2GP-PLYP-D3(BJ)": 7.52, "CCSD(T)": 7.62}, "agreement": "They agree on its sign, and span 0.19 eV (3% of ωB97M-V's).", "of_which_eV": {"zero-point": 0.0, "spin–orbit": -0.01}}, "the_ion's_relaxation_from_the_neutral's_structure_in_ωB97M-V_eV": -0.47, "the_orbital_that_is_emptied_in_ωB97M-V": {"percent_on": {"Sb 5p": 58, "C 2p": 20, "Sb 5s": 12, "H 1s": 8}, "rms_radius_Å": 2.0, "without_that_electron_it_is_a": "doublet"}}, "attachment": {"notes": ["At the neutral's structure, SbMe2(tBu)⁻ isn't bound in these calculations, so no vertical affinity is given.", "No form of SbMe2(tBu)⁻ was found that holds its electron and lies less than 1 eV above SbMe2(tBu), in ωB97X-D3(BJ) and without zero-point energy."]}, "breaking": {"a_threshold_is": "The least energy that an electron has to bring, for two parts at rest in their lowest forms. An ion can appear later than that, since no barrier or rate of breaking is calculated, and attachment happens only at the molecule's resonances, which aren't calculated either. A negative threshold means that the step gives out energy. To break a bond into neutrals or an ion pair, an electron usually has to excite the molecule first, which can take several eV more than the energy given. Only the breaks that are listed were calculated, and another, such as one within a ligand or the loss of H2 or HX, may need less.", "breaks": [{"parts": [{"species": "SbMe(tBu)", "name": "(tert-butyl)(methyl)antimony", "spins": {"SbMe(tBu)": "doublet", "SbMe(tBu)⁺": "singlet", "SbMe(tBu)⁻": "singlet"}, "in_ωB97M-V_eV": {"adiabatic ionisation energy": 7.17, "adiabatic electron affinity": 1.01}}, {"species": "CH3", "name": "methyl radical", "spins": {"CH3": "doublet", "CH3⁺": "singlet", "CH3⁻": "singlet"}, "in_ωB97M-V_eV": {"adiabatic ionisation energy": 9.74, "adiabatic electron affinity": 0.05}}], "thresholds": [{"bond dissociation energy at 0 K": "SbMe2(tBu) → SbMe(tBu) + CH3", "eV": {"ωB97M-V": 2.53, "PBE0-D3(BJ)": 2.47, "r²SCAN-D4": 2.3, "B2GP-PLYP-D3(BJ)": 2.46, "CCSD(T)": 2.51}, "agreement": "They agree on its sign, and span 0.23 eV (9% of ωB97M-V's).", "of_which_eV": {"zero-point": -0.2, "spin–orbit": -0.01}}, {"dissociative ionisation": "e⁻ + SbMe2(tBu) → SbMe(tBu)⁺ + CH3 + 2 e⁻", "eV": {"ωB97M-V": 9.7, "PBE0-D3(BJ)": 9.61, "r²SCAN-D4": 9.5, "B2GP-PLYP-D3(BJ)": 9.64, "CCSD(T)": 9.74}, "agreement": "They agree on its sign, and span 0.24 eV (2% of ωB97M-V's).", "of_which_eV": {"zero-point": -0.21, "spin–orbit": -0.02}, "dissociation_energy_of_SbMe2(tBu)⁺_into_these_in_ωB97M-V_eV": 2.15}, {"dissociative ionisation": "e⁻ + SbMe2(tBu) → SbMe(tBu) + CH3⁺ + 2 e⁻", "eV": {"ωB97M-V": 12.27, "PBE0-D3(BJ)": 12.46, "r²SCAN-D4": 12.45, "B2GP-PLYP-D3(BJ)": 12.24, "CCSD(T)": 12.32}, "agreement": "They agree on its sign, and span 0.22 eV (2% of ωB97M-V's).", "of_which_eV": {"zero-point": -0.16, "spin–orbit": -0.01}, "dissociation_energy_of_SbMe2(tBu)⁺_into_these_in_ωB97M-V_eV": 4.71}, {"dissociative attachment": "e⁻ + SbMe2(tBu) → SbMe(tBu)⁻ + CH3", "eV": {"ωB97M-V": 1.52, "PBE0-D3(BJ)": 1.53, "r²SCAN-D4": 1.36, "B2GP-PLYP-D3(BJ)": 1.5, "CCSD(T)": 1.44}, "agreement": "They agree on its sign, and span 0.17 eV (11% of ωB97M-V's).", "of_which_eV": {"zero-point": -0.24, "spin–orbit": -0.01}}, {"dissociative attachment": "e⁻ + SbMe2(tBu) → SbMe(tBu) + CH3⁻", "eV": {"ωB97M-V": 2.48, "PBE0-D3(BJ)": 2.55, "r²SCAN-D4": 2.43, "B2GP-PLYP-D3(BJ)": 2.51, "CCSD(T)": 2.46}, "agreement": "They agree on its sign, and span 0.12 eV (5% of ωB97M-V's).", "of_which_eV": {"zero-point": -0.23, "spin–orbit": -0.01}}, {"ion pair": "e⁻ + SbMe2(tBu) → SbMe(tBu)⁺ + CH3⁻ + e⁻", "eV": {"ωB97M-V": 9.64, "PBE0-D3(BJ)": 9.68, "r²SCAN-D4": 9.63, "B2GP-PLYP-D3(BJ)": 9.69, "CCSD(T)": 9.69}, "agreement": "They agree on its sign, and span 0.06 eV (1% of ωB97M-V's).", "of_which_eV": {"zero-point": -0.24, "spin–orbit": -0.02}}]}, {"parts": [{"species": "SbMe2", "name": "dimethylantimony", "spins": {"SbMe2": "doublet", "SbMe2⁺": "singlet", "SbMe2⁻": "singlet"}, "in_ωB97M-V_eV": {"adiabatic ionisation energy": 7.47, "adiabatic electron affinity": 0.84}}, {"species": "tBu", "name": "tert-butyl radical", "spins": {"tBu": "doublet", "tBu⁺": "singlet", "tBu⁻": "singlet"}, "in_ωB97M-V_eV": {"adiabatic ionisation energy": 6.61, "adiabatic electron affinity": -0.14}}], "thresholds": [{"bond dissociation energy at 0 K": "SbMe2(tBu) → SbMe2 + tBu", "eV": {"ωB97M-V": 2.15, "PBE0-D3(BJ)": 2.03, "r²SCAN-D4": 1.86, "B2GP-PLYP-D3(BJ)": 2.15, "CCSD(T)": 2.22}, "agreement": "They agree on its sign, and span 0.36 eV (17% of ωB97M-V's).", "of_which_eV": {"zero-point": -0.15, "spin–orbit": 0.0}}, {"dissociative ionisation": "e⁻ + SbMe2(tBu) → SbMe2⁺ + tBu + 2 e⁻", "eV": {"ωB97M-V": 9.63, "PBE0-D3(BJ)": 9.55, "r²SCAN-D4": 9.46, "B2GP-PLYP-D3(BJ)": 9.63, "CCSD(T)": 9.71}, "agreement": "They agree on its sign, and span 0.25 eV (3% of ωB97M-V's).", "of_which_eV": {"zero-point": -0.17, "spin–orbit": -0.03}, "dissociation_energy_of_SbMe2(tBu)⁺_into_these_in_ωB97M-V_eV": 2.07}, {"dissociative ionisation": "e⁻ + SbMe2(tBu) → SbMe2 + tBu⁺ + 2 e⁻", "eV": {"ωB97M-V": 8.77, "PBE0-D3(BJ)": 8.78, "r²SCAN-D4": 8.63, "B2GP-PLYP-D3(BJ)": 8.87, "CCSD(T)": 9.02}, "agreement": "They agree on its sign, and span 0.39 eV (4% of ωB97M-V's).", "of_which_eV": {"zero-point": -0.15, "spin–orbit": 0.0}, "dissociation_energy_of_SbMe2(tBu)⁺_into_these_in_ωB97M-V_eV": 1.21}, {"dissociative attachment": "e⁻ + SbMe2(tBu) → SbMe2⁻ + tBu", "eV": {"ωB97M-V": 1.31, "PBE0-D3(BJ)": 1.25, "r²SCAN-D4": 1.09, "B2GP-PLYP-D3(BJ)": 1.36, "CCSD(T)": 1.32}, "agreement": "They agree on its sign, and span 0.27 eV (21% of ωB97M-V's).", "of_which_eV": {"zero-point": -0.18, "spin–orbit": -0.01}}, {"dissociative attachment": "e⁻ + SbMe2(tBu) → SbMe2 + tBu⁻", "eV": {"ωB97M-V": 2.29, "PBE0-D3(BJ)": 2.27, "r²SCAN-D4": 2.09, "B2GP-PLYP-D3(BJ)": 2.3, "CCSD(T)": 2.23}, "agreement": "They agree on its sign, and span 0.21 eV (9% of ωB97M-V's).", "of_which_eV": {"zero-point": -0.22, "spin–orbit": 0.0}}, {"ion pair": "e⁻ + SbMe2(tBu) → SbMe2⁻ + tBu⁺ + e⁻", "eV": {"ωB97M-V": 7.93, "PBE0-D3(BJ)": 8.0, "r²SCAN-D4": 7.87, "B2GP-PLYP-D3(BJ)": 8.07, "CCSD(T)": 8.12}, "agreement": "They agree on its sign, and span 0.25 eV (3% of ωB97M-V's).", "of_which_eV": {"zero-point": -0.18, "spin–orbit": -0.01}}]}], "notes": ["In ωB97M-V the lowest dissociative ionisation here is e⁻ + SbMe2(tBu) → SbMe2 + tBu⁺ + 2 e⁻, at 8.77 eV. It's the lowest in the other methods too.", "In ωB97M-V the lowest dissociative attachment here is e⁻ + SbMe2(tBu) → SbMe2⁻ + tBu, at 1.31 eV. It's the lowest in the other methods too."]}, "structures": [{"species": "SbMe2(tBu)", "spin": "singlet", "in_ωB97X-D3(BJ)": {"parts": [{"part": "Sb", "count": 1, "Hirshfeld_charge_e": 0.25}, {"part": "Me", "count": 2, "distances_Å": {"Sb–C": 2.142}, "Hirshfeld_charge_e": -0.09}, {"part": "tBu", "count": 1, "distances_Å": {"Sb–C": 2.172}, "Hirshfeld_charge_e": -0.07}], "angles_degrees": {"C–Sb–C": [95, 98]}, "zero_point_energy_eV": 5.307, "atoms_Å": "Sb 0.000 0.000 0.000; C -0.050 1.459 1.567; H 0.749 1.235 2.289; H 0.105 2.473 1.173; H -1.012 1.418 2.098; C 1.768 0.782 -0.923; H 1.768 1.882 -0.909; H 2.653 0.420 -0.380; H 1.838 0.434 -1.964; C -1.119 2.401 -1.613; C -1.448 0.938 -1.319; C -1.451 0.127 -2.619; C -2.813 0.830 -0.631; H -1.892 2.840 -2.272; H -1.088 3.009 -0.695; H -0.151 2.509 -2.126; H -2.203 0.525 -3.324; H -0.472 0.166 -3.126; H -1.694 -0.933 -2.437; H -2.842 1.408 0.307; H -3.068 -0.216 -0.392; H -3.610 1.225 -1.287"}}, {"species": "SbMe2(tBu)⁺", "spin": "doublet", "⟨S²⟩_in_ωB97M-V": 0.75, "starts_relaxed": {"by the learned potential": 22, "by DFT": 2}, "in_ωB97X-D3(BJ)": {"parts": [{"part": "Sb", "count": 1, "Hirshfeld_charge_e": 0.61, "Hirshfeld_spin": 0.68}, {"part": "Me", "count": 2, "distances_Å": {"Sb–C": 2.105}, "Hirshfeld_charge_e": 0.07, "Hirshfeld_spin": 0.07}, {"part": "tBu", "count": 1, "distances_Å": {"Sb–C": 2.166}, "Hirshfeld_charge_e": 0.24, "Hirshfeld_spin": 0.18}], "angles_degrees": {"C–Sb–C": [105, 110]}, "zero_point_energy_eV": 5.306, "atoms_Å": "Sb 0.000 0.000 0.000; C -0.043 1.141 1.768; H 0.762 0.804 2.433; H 0.121 2.196 1.499; H -1.013 1.025 2.268; C 1.869 0.414 -0.874; H 1.992 1.506 -0.921; H 2.664 -0.017 -0.250; H 1.915 -0.017 -1.883; C -1.249 2.107 -1.597; C -1.588 0.637 -1.328; C -1.515 -0.214 -2.594; C -2.911 0.473 -0.585; H -2.023 2.519 -2.267; H -1.257 2.719 -0.681; H -0.281 2.232 -2.107; H -2.277 0.146 -3.306; H -0.537 -0.134 -3.095; H -1.725 -1.275 -2.391; H -2.940 1.055 0.350; H -3.129 -0.581 -0.356; H -3.725 0.849 -1.227"}}], "run_times": ["ωB97X-D3(BJ) relaxations of a neutral species, with its vibrations, and its single points in four functionals and with spin–orbit coupling, and its ions at that structure, its Hartree–Fock orbitals and its dipole in small fields, in PySCF, 2 runs (18 to 22 atoms): 730 to 777 s each on 8 vCPUs (AMD EPYC).", "CCSD(T) in a quadruple-zeta basis, in PySCF, 9 runs (18 to 22 atoms): 319 to 7,804 s each on 16 vCPUs (AMD EPYC, Intel Xeon).", "search over the ions' shapes, conformers and spins, with the learned potential OrbMol-v2, 5 runs (4 to 22 atoms): 24 to 93 s each on 4 vCPUs (AMD EPYC, Intel Xeon).", "ωB97X-D3(BJ) relaxations of a cation, with its vibrations, and its single points in four functionals and with spin–orbit coupling, in PySCF, 2 runs (18 to 22 atoms): 618 to 922 s each on 8 vCPUs (AMD EPYC, Intel Xeon).", "ωB97X-D3(BJ) relaxations of an anion, in PySCF (22 atoms): 584 s on 8 vCPUs (AMD EPYC).", "search over shapes, conformers and spins, with the learned potential OrbMol-v2 (18 atoms): 34 s on 4 vCPUs (AMD EPYC).", "ωB97X-D3(BJ) relaxations of an anion, with its vibrations, and its single points in four functionals and with spin–orbit coupling, in PySCF (18 atoms): 573 s on 8 vCPUs (AMD EPYC).", "ωB97X-D3(BJ) relaxations of a neutral species, with its vibrations, and its single points in four functionals and with spin–orbit coupling, and its ions at that structure, its Hartree–Fock orbitals and its dipole in small fields, in PySCF, 3 runs (4 to 13 atoms): 35 to 483 s each on 4 vCPUs (AMD EPYC).", "CCSD(T) in a quadruple-zeta basis, in PySCF, 6 runs (4 to 9 atoms): 9 to 308 s each on 4 vCPUs (AMD EPYC).", "ωB97X-D3(BJ) relaxations of a cation, with its vibrations, and its single points in four functionals and with spin–orbit coupling, in PySCF, 3 runs (4 to 13 atoms): 17 to 198 s each on 4 vCPUs (AMD EPYC).", "ωB97X-D3(BJ) relaxations of an anion, with its vibrations, and its single points in four functionals and with spin–orbit coupling, in PySCF, 3 runs (4 to 13 atoms): 29 to 364 s each on 4 vCPUs (AMD EPYC).", "CCSD(T) in a quadruple-zeta basis, in PySCF, 3 runs (13 atoms): 47 to 419 s each on 8 vCPUs (AMD EPYC)."]}